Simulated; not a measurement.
{"formula": "LuCo2Ge2", "space_group": "I4/mmm", "property": "optical response and colour of a metal", "method": {"name": "r²SCAN", "program": "dft", "known_error": "In our tests on 21 metals, its reflectance near 633 nm missed the measured one by 4 percentage points in the median, but by 19 to 28 in copper, TiN and AuAl₂, and in an earlier test by 38 in VN."}, "notes": ["The spectrum is that of independent particles, without local fields or spin–orbit coupling. The free electrons' damping isn't calculated, but taken as 0.1 eV. The transitions between bands are smeared by 0.1 eV, and their lifetimes, which would smooth peaks and dips, are left out.", "A reflectance is a flat surface's at normal incidence, and the colour is that of its mirror reflection in daylight. They and ε are means over polarisations. The film is free-standing and has that mean ε, and the sunlight is AM1.5G. The sphere is far smaller than the wavelength, and a value for a range is a mean over photon energy.", "These are the figures of the magnetic order that is given, and can change much with that order. The plasma energy and colour can be far off if the moments are false.", "The lowest plasmon is taken as the first energy at which ε₁ rises through zero with an ε₂ under 2, or under 5 if that zero is sharp. The strongest peak of energy loss can lie far higher. Over 8 eV ε₁ often grazes zero, so the plasmon can be many eV wide, and another zero could have counted. Its energy hasn't been tested against measurement."], "caution": "The crystal's structure or ground state is in some doubt; see the notes after the results.", "values": {"unscreened_plasma_energy_of_free_electrons_eV": 3.19, "polarisation_of_plasmon_and_onset": "none, as they are those of the mean ε", "lowest_plasmon_eV": 17.55, "interband_onset_eV": null, "reflectance_percent": {"450 nm": 45, "550 nm": 42, "633 nm": 47, "650 nm": 48}, "permittivity_at_633_nm": {"ε1": -0.44, "ε2": 14}, "interband_ε2": {"0.5 eV": 71, "0.75 eV": 38, "1 eV": 32, "1.25 eV": 28, "1.5 eV": 20, "2 eV": 14, "3 eV": 12, "5 eV": 8.2}, "plasmonic_quality_−ε1/ε2_at_633_nm": 0.03, "colour_CIELAB": {"L*": 71, "a*": 4, "b*": -2, "C*": 4}, "sunlight_absorbed_by_an_opaque_piece_percent": 46, "daylight_through_a_10_nm_film_percent": 36, "width_of_hyperbolic_range_eV": 0.0, "absorption_of_a_small_sphere_in_water_um2_per_um3": {"400 to 700 nm": 17, "700 to 1350 nm": 6.4}, "mean_interband_ε2_from_800_to_2500_nm": 34}, "structure": {"cell": {"a": 3.892, "c": 9.997}, "sites": [["Lu", "2a", 0, 0, 0], ["Co", "4d", 0, 0.5, 0.25], ["Ge", "4e", 0, 0, 0.3745]], "relaxed_in": "r²SCAN", "starting_structure": "a calculated one from the Materials Project"}, "ground_state": {"method": "r²SCAN", "program": "dft", "energy_above_hull_meV_per_atom": 0, "magnetic_order": "antiferromagnetic"}, "notes_on_the_results": {"notes": ["The mean ε₁ first rises through zero at 2.06 eV, but with an ε₂ of 13 that is too damped to count as a plasmon. The lowest zero that is sharp, or has little loss, is the plasmon at 17.55 eV.", "Up to 8 eV, the mean ε₂ of the transitions between bands has local peaks of 15 at 2.7 eV and 10 at 6.2 eV. It is already over 1 at 0.3 eV, the lowest energy that is looked at, so no onset is given. A clear window, in which it stays under 1 just above the plasmon, is looked for only where the plasmon lies under 5 eV.", "At 633 nm, by axis, ε is −1.2 + 17i across c and 1.1 + 8.1i along c. Depending on the polarisation, it reflects 53% across c and 36% along c, a contrast of 16 points by the unrounded values.", "The absorption of a small sphere of it in water has no strong, clear peak between 0.5 and 5 eV, but rises to 46 μm² per μm³ by 5 eV. The sphere's plasmon needs ε₁ near −3.5 and a small ε₂.", "From 3.31 eV to 4.10 eV, ε₁ is negative for one polarisation and positive for another, and that is the widest of several such stretches. But to count as hyperbolic it has to be larger in size than ε₂ in both, and no such range is 0.05 eV wide. Within that stretch it comes nearest at 3.76 eV, where ε is 2.4 + 8.1i across c and −1.1 + 11i along c.", "The remaining notes are on the crystal's structure and ground state.", "DFT often gives a metal weak moments that the real one lacks, so this one's may not be real."]}, "run_times": {"this_property": ["r²SCAN single point with independent-particle optics (10 atoms, 600 k-points, 77 empty bands, spin-polarised): 25 min on 16 vCPUs (AMD EPYC)."]}}